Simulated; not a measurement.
{"material": "monolayer arsenene on Pd(100)", "family": "contacts to monolayer semiconductors", "design": {"channel": "arsenene", "contact": "Pd", "face": "(100)"}, "system": "monolayer arsenene on Pd(100)", "channel": "arsenene", "contact": "Pd", "contact_structure": "fcc", "contact_face": "(100)", "method": "One unstrained sheet on a slab of the contact, relaxed in r²SCAN+rVV10 by our DFT code, with 0.1 eV of Gaussian smearing, from a structure that the learned potential PET-MAD had chosen and relaxed. The free sheet's HSE06 band edges, with spin–orbit shifts from r²SCAN in VASP, are placed by the electrostatic potential at the sheet's innermost atoms. The values are the cells' weighted mean.", "check_against_measurements": {"summary": "Against published spectra of 18 monolayers on clean conductors (such as those of Bruix et al.), hole barriers were 0.20 eV off (root mean square, and 0.64 at worst), and the change from one channel to another 0.13 eV off, while three monolayer transistors' electron barriers (Xing et al. and Liu et al.) were 0.16 to 0.63 eV under the calculated ones. The change from one contact to another is much less sure: in those spectra it was 0.23 eV off, no better than predicting no change (0.20), and in devices, mostly of thicker flakes that were calculated as one sheet, it was 0.34 eV off against 0.42, a gain that rests on one laboratory's series, with only 5 of 14 large calculated changes measured at half their size or more. One more measured contact gave no result, as its relaxation didn't settle. A later comparison, with one spectrum each of MoSSe, WSSe, PtTe₂, phosphorene, arsenene and PbI₂ (such as that of Sakano et al.), was worse: their hole barriers were 0.38 eV off (0.73 for phosphorene), and a change of channel 0.41 eV, against 0.73 for predicting none. Beyond those, only the dichalcogenides of Mo and W, PtSe₂, InSe and GaSe were compared. The other properties, the metallic compounds and most of the other contacts weren't.", "properties": {"electron barrier": {"bar": "missed, with an error of 0.23 eV in a change of contact in spectra, against 0.20 for predicting no change, though it met the bar in devices and, over all the spectra, for a change of channel", "least_change_taken_as_resolved": "0.45 eV"}, "hole barrier": {"bar": "missed, with an error of 0.23 eV in a change of contact in spectra, against 0.20 for predicting no change, though it met the bar in devices and, over all the spectra, for a change of channel", "least_change_taken_as_resolved": "0.45 eV"}}, "failed": {"a barrier's change between two contacts, against spectra": "an error in a change of 0.23 eV, against a bar of 0.40 and 0.20 for predicting no change, though it beat that against devices"}}, "limits": "This is an ideal, clean and static contact to an undoped sheet, unlike a metal that is evaporated straight onto one. The free sheet's edges are moved rigidly, which leaves out the contact's screening of the gap and the mixing of their states. Barriers read from transistors can be far lower. Only pure Fe, Co and Ni have spin, and no charge density wave is looked for, though a contact's free top layer can relax into one. The sheet can shift one thin slab's work function by up to about 0.3 eV.", "caution": "Some of these results are doubtful; see the notes after them.", "definitions": "The electron barrier is the sheet's conduction edge less the Fermi level, and the hole barrier the Fermi level less its valence edge. The spacing is between the two facing planes of atoms. The work of separation parts the two without letting either relax.", "free_sheet": {"structure": "buckled honeycomb", "lattice_A": [3.559, 3.559], "ionisation_energy_eV": 5.683, "electron_affinity_eV": 3.578}, "values": {"electron_barrier_eV": 0.982, "hole_barrier_eV": 1.122, "work_function_of_slab_underside_eV": 5.168, "vacuum_level_change_on_adding_sheet_eV": -0.446, "rigid_work_of_separation_J_per_m2": 2.143, "spacing_between_outer_planes_A": 2.077}, "cells": [{"contact_thickness": "5 planes", "contact_strains": [0.0149, -0.0173], "area_A2": 120.69, "weight": 0.5, "values": {"electron_barrier_eV": 0.981, "hole_barrier_eV": 1.124, "work_function_of_slab_underside_eV": 5.165, "vacuum_level_change_on_adding_sheet_eV": -0.445, "rigid_work_of_separation_J_per_m2": 2.124, "spacing_between_outer_planes_A": 2.077}, "largest_force_eV_per_A": 0.013, "structure_from_learned_potential": {"cell_A": [[0.0, 6.165, 0.0], [-19.577, -3.083, 0.0], [0.0, 0.0, 25.543]], "symbols": ["As", "As", "As", "As", "As", "As", "As", "As", "As", "As", "As", "As", "As", "As", "As", "As", "As", "As", "As", "As", "As", "As", "Pd", "Pd", "Pd", "Pd", "Pd", "Pd", "Pd", "Pd", "Pd", "Pd", "Pd", "Pd", "Pd", "Pd", "Pd", "Pd", "Pd", "Pd", "Pd", "Pd", "Pd", "Pd", "Pd", "Pd", "Pd", "Pd", "Pd", "Pd", "Pd", "Pd", "Pd", "Pd", "Pd", "Pd", "Pd", "Pd", "Pd", "Pd", "Pd", "Pd", "Pd", "Pd", "Pd", "Pd", "Pd", "Pd", "Pd", "Pd", "Pd", "Pd", "Pd", "Pd", "Pd", "Pd", "Pd", "Pd", "Pd", "Pd", "Pd", "Pd", "Pd", "Pd", "Pd", "Pd", "Pd", "Pd", "Pd", "Pd", "Pd", "Pd", "Pd", "Pd", "Pd", "Pd", "Pd", "Pd", "Pd", "Pd", "Pd", "Pd"], "positions_A": [[-30.638, 1.985, 17.013], [-28.805, 2.962, 18.4], [-27.066, 2.008, 16.889], [-25.202, 3.054, 18.152], [-28.868, 5.027, 17.05], [-26.927, 6.06, 18.173], [-23.402, 1.915, 16.871], [-21.666, 2.985, 18.355], [-25.096, 5.116, 16.652], [-23.432, 6.097, 18.354], [-19.865, 1.975, 16.92], [-18.17, 3.019, 18.405], [-21.729, 5.005, 16.945], [-19.928, 6.061, 18.302], [-16.352, 1.944, 17.153], [-14.565, 2.975, 18.498], [-18.065, 5.09, 16.954], [-16.422, 6.069, 18.543], [-12.813, 1.959, 17.013], [-11.057, 2.998, 18.422], [-14.634, 5.048, 17.174], [-12.815, 6.077, 18.461], [-2.413, 5.012, 14.873], [-1.204, 2.516, 14.828], [0.026, 0.029, 14.83], [-4.897, 3.853, 14.872], [-3.669, 1.334, 14.907], [-7.347, 2.693, 14.933], [-6.133, 0.17, 14.922], [-11.03, 4.036, 14.85], [-9.804, 1.541, 14.808], [-8.608, -0.971, 14.804], [-13.475, 2.903, 14.881], [-12.219, 0.4, 14.981], [-15.908, 1.727, 14.856], [-14.666, -0.759, 14.859], [-18.355, 0.582, 14.958], [-17.098, -1.933, 14.885], [-1.835, 0.674, 12.878], [-0.612, 4.335, 12.878], [-18.965, -1.252, 12.878], [-4.282, -0.482, 12.878], [-3.059, 3.179, 12.878], [-6.73, 4.528, 12.878], [-5.506, 2.023, 12.878], [-10.4, -0.289, 12.878], [-9.177, 3.372, 12.878], [-7.953, 0.867, 12.878], [-12.847, -1.445, 12.878], [-11.624, 2.216, 12.878], [-15.294, 3.564, 12.878], [-14.071, 1.06, 12.878], [-17.742, 2.408, 12.878], [-16.518, -0.096, 12.878], [-1.224, 2.505, 10.908], [0.0, 0.0, 10.908], [-18.353, 0.578, 10.908], [-3.671, 1.349, 10.908], [-2.447, 5.009, 10.908], [-6.118, 0.193, 10.908], [-4.894, 3.853, 10.908], [-9.788, 1.541, 10.908], [-8.565, -0.963, 10.908], [-7.341, 2.697, 10.908], [-12.236, 0.385, 10.908], [-11.012, 4.046, 10.908], [-14.683, -0.771, 10.908], [-13.459, 2.89, 10.908], [-17.13, -1.927, 10.908], [-15.906, 1.734, 10.908], [-0.612, 4.335, 8.942], [-18.965, -1.252, 8.942], [-17.742, 2.408, 8.942], [-3.059, 3.179, 8.942], [-1.835, 0.674, 8.942], [-5.506, 2.023, 8.942], [-4.282, -0.482, 8.942], [-9.177, 3.372, 8.942], [-7.953, 0.867, 8.942], [-6.73, 4.528, 8.942], [-11.624, 2.216, 8.942], [-10.4, -0.289, 8.942], [-14.071, 1.06, 8.942], [-12.847, -1.445, 8.942], [-16.518, -0.096, 8.942], [-15.294, 3.564, 8.942], [0.0, 0.0, 7.0], [-18.353, 0.578, 7.0], [-17.13, -1.927, 7.0], [-2.447, 5.009, 7.0], [-1.224, 2.505, 7.0], [-4.894, 3.853, 7.0], [-3.671, 1.349, 7.0], [-8.565, -0.963, 7.0], [-7.341, 2.697, 7.0], [-6.118, 0.193, 7.0], [-11.012, 4.046, 7.0], [-9.788, 1.541, 7.0], [-13.459, 2.89, 7.0], [-12.236, 0.385, 7.0], [-15.906, 1.734, 7.0], [-14.683, -0.771, 7.0]]}, "structure_after_dft": {"cell_A": [[0.0, 6.165, 0.0], [-19.577, -3.083, 0.0], [0.0, 0.0, 25.543]], "symbols": ["As", "As", "As", "As", "As", "As", "As", "As", "As", "As", "As", "As", "As", "As", "As", "As", "As", "As", "As", "As", "As", "As", "Pd", "Pd", "Pd", "Pd", "Pd", "Pd", "Pd", "Pd", "Pd", "Pd", "Pd", "Pd", "Pd", "Pd", "Pd", "Pd", "Pd", "Pd", "Pd", "Pd", "Pd", "Pd", "Pd", "Pd", "Pd", "Pd", "Pd", "Pd", "Pd", "Pd", "Pd", "Pd", "Pd", "Pd", "Pd", "Pd", "Pd", "Pd", "Pd", "Pd", "Pd", "Pd", "Pd", "Pd", "Pd", "Pd", "Pd", "Pd", "Pd", "Pd", "Pd", "Pd", "Pd", "Pd", "Pd", "Pd", "Pd", "Pd", "Pd", "Pd", "Pd", "Pd", "Pd", "Pd", "Pd", "Pd", "Pd", "Pd", "Pd", "Pd", "Pd", "Pd", "Pd", "Pd", "Pd", "Pd", "Pd", "Pd", "Pd", "Pd"], "positions_A": [[-30.628, 2.028, 16.978], [-28.783, 2.994, 18.371], [-27.045, 2.011, 16.884], [-25.205, 3.087, 18.152], [-28.828, 5.068, 17.044], [-26.899, 6.076, 18.19], [-23.424, 1.922, 16.863], [-21.666, 2.97, 18.327], [-25.133, 5.106, 16.586], [-23.486, 6.083, 18.299], [-19.902, 1.94, 16.876], [-18.209, 3.021, 18.359], [-21.743, 4.998, 16.939], [-19.942, 6.061, 18.301], [-16.362, 1.95, 17.132], [-14.555, 2.951, 18.477], [-18.1, 5.087, 16.911], [-16.434, 6.054, 18.489], [-12.794, 1.953, 16.981], [-11.042, 3.029, 18.383], [-14.616, 5.036, 17.163], [-12.809, 6.086, 18.456], [-2.406, 5.001, 14.878], [-1.204, 2.501, 14.824], [0.029, 0.03, 14.815], [-4.892, 3.856, 14.866], [-3.677, 1.332, 14.905], [-7.354, 2.701, 14.898], [-6.141, 0.164, 14.906], [-11.029, 4.032, 14.836], [-9.801, 1.54, 14.802], [-8.618, -0.963, 14.806], [-13.476, 2.901, 14.859], [-12.214, 0.402, 14.966], [-15.899, 1.726, 14.829], [-14.662, -0.755, 14.836], [-18.363, 0.581, 14.941], [-17.098, -1.925, 14.862], [-1.835, 0.674, 12.86], [-0.612, 4.335, 12.86], [-18.965, -1.252, 12.86], [-4.282, -0.482, 12.86], [-3.059, 3.179, 12.86], [-6.73, 4.528, 12.86], [-5.506, 2.023, 12.86], [-10.4, -0.289, 12.86], [-9.177, 3.372, 12.86], [-7.953, 0.867, 12.86], [-12.847, -1.445, 12.86], [-11.624, 2.216, 12.86], [-15.294, 3.564, 12.86], [-14.071, 1.06, 12.86], [-17.742, 2.408, 12.86], [-16.518, -0.096, 12.86], [-1.224, 2.505, 10.906], [0.0, 0.0, 10.906], [-18.353, 0.578, 10.906], [-3.671, 1.349, 10.906], [-2.447, 5.009, 10.906], [-6.118, 0.193, 10.906], [-4.894, 3.853, 10.906], [-9.788, 1.541, 10.906], [-8.565, -0.963, 10.906], [-7.341, 2.697, 10.906], [-12.236, 0.385, 10.906], [-11.012, 4.046, 10.906], [-14.683, -0.771, 10.906], [-13.459, 2.89, 10.906], [-17.13, -1.927, 10.906], [-15.906, 1.734, 10.906], [-0.612, 4.335, 8.968], [-18.965, -1.252, 8.968], [-17.742, 2.408, 8.968], [-3.059, 3.179, 8.968], [-1.835, 0.674, 8.968], [-5.506, 2.023, 8.968], [-4.282, -0.482, 8.968], [-9.177, 3.372, 8.968], [-7.953, 0.867, 8.968], [-6.73, 4.528, 8.968], [-11.624, 2.216, 8.968], [-10.4, -0.289, 8.968], [-14.071, 1.06, 8.968], [-12.847, -1.445, 8.968], [-16.518, -0.096, 8.968], [-15.294, 3.564, 8.968], [0.0, 0.0, 7.042], [-18.353, 0.578, 7.042], [-17.13, -1.927, 7.042], [-2.447, 5.009, 7.042], [-1.224, 2.505, 7.042], [-4.894, 3.853, 7.042], [-3.671, 1.349, 7.042], [-8.565, -0.963, 7.042], [-7.341, 2.697, 7.042], [-6.118, 0.193, 7.042], [-11.012, 4.046, 7.042], [-9.788, 1.541, 7.042], [-13.459, 2.89, 7.042], [-12.236, 0.385, 7.042], [-15.906, 1.734, 7.042], [-14.683, -0.771, 7.042]]}}, {"contact_thickness": "6 planes", "contact_strains": [0.0149, -0.0173], "area_A2": 120.69, "weight": 0.5, "values": {"electron_barrier_eV": 0.984, "hole_barrier_eV": 1.121, "work_function_of_slab_underside_eV": 5.171, "vacuum_level_change_on_adding_sheet_eV": -0.446, "rigid_work_of_separation_J_per_m2": 2.161, "spacing_between_outer_planes_A": 2.076}, "largest_force_eV_per_A": 0.015, "structure_from_learned_potential": {"cell_A": [[0.0, 6.165, 0.0], [-19.577, -3.083, 0.0], [0.0, 0.0, 27.512]], "symbols": ["As", "As", "As", "As", "As", "As", "As", "As", "As", "As", "As", "As", "As", "As", "As", "As", "As", "As", "As", "As", "As", "As", "Pd", "Pd", "Pd", "Pd", "Pd", "Pd", "Pd", "Pd", "Pd", "Pd", "Pd", "Pd", "Pd", "Pd", "Pd", "Pd", "Pd", "Pd", "Pd", "Pd", "Pd", "Pd", "Pd", "Pd", "Pd", "Pd", "Pd", "Pd", "Pd", "Pd", "Pd", "Pd", "Pd", "Pd", "Pd", "Pd", "Pd", "Pd", "Pd", "Pd", "Pd", "Pd", "Pd", "Pd", "Pd", "Pd", "Pd", "Pd", "Pd", "Pd", "Pd", "Pd", "Pd", "Pd", "Pd", "Pd", "Pd", "Pd", "Pd", "Pd", "Pd", "Pd", "Pd", "Pd", "Pd", "Pd", "Pd", "Pd", "Pd", "Pd", "Pd", "Pd", "Pd", "Pd", "Pd", "Pd", "Pd", "Pd", "Pd", "Pd", "Pd", "Pd", "Pd", "Pd", "Pd", "Pd", "Pd", "Pd", "Pd", "Pd", "Pd", "Pd", "Pd", "Pd", "Pd", "Pd"], "positions_A": [[-32.432, 1.628, 18.619], [-30.76, 2.604, 20.317], [-29.059, 1.511, 18.905], [-27.259, 2.56, 20.266], [-30.735, 4.587, 18.838], [-28.988, 5.652, 20.308], [-25.392, 1.586, 18.929], [-23.745, 2.567, 20.512], [-27.18, 4.638, 18.878], [-25.496, 5.68, 20.377], [-21.957, 1.552, 19.137], [-20.142, 2.584, 20.428], [-23.678, 4.607, 19.124], [-21.888, 5.643, 20.46], [-18.384, 1.568, 18.992], [-16.546, 2.554, 20.367], [-20.133, 4.631, 18.977], [-18.383, 5.667, 20.399], [-14.812, 1.598, 18.851], [-12.954, 2.649, 20.12], [-16.621, 4.619, 19.019], [-14.682, 5.653, 20.143], [-2.432, 5.021, 16.825], [-1.239, 2.518, 16.853], [0.014, 0.015, 16.944], [-4.862, 3.845, 16.847], [-3.672, 1.342, 16.822], [-7.315, 2.726, 16.798], [-6.118, 0.194, 16.929], [-11.009, 4.028, 16.87], [-9.755, 1.544, 16.837], [-8.545, -0.952, 16.791], [-13.475, 2.866, 16.883], [-12.238, 0.381, 16.839], [-15.95, 1.726, 16.774], [-14.688, -0.776, 16.899], [-18.372, 0.571, 16.818], [-17.146, -1.927, 16.775], [-1.835, 0.674, 14.846], [-0.612, 4.335, 14.846], [-18.965, -1.252, 14.846], [-4.282, -0.482, 14.846], [-3.059, 3.179, 14.846], [-6.73, 4.528, 14.846], [-5.506, 2.023, 14.846], [-10.4, -0.289, 14.846], [-9.177, 3.372, 14.846], [-7.953, 0.867, 14.846], [-12.847, -1.445, 14.846], [-11.624, 2.216, 14.846], [-15.294, 3.564, 14.846], [-14.071, 1.06, 14.846], [-17.742, 2.408, 14.846], [-16.518, -0.096, 14.846], [-1.224, 2.505, 12.874], [0.0, 0.0, 12.874], [-18.353, 0.578, 12.874], [-3.671, 1.349, 12.874], [-2.447, 5.009, 12.874], [-6.118, 0.193, 12.874], [-4.894, 3.853, 12.874], [-9.788, 1.541, 12.874], [-8.565, -0.963, 12.874], [-7.341, 2.697, 12.874], [-12.236, 0.385, 12.874], [-11.012, 4.046, 12.874], [-14.683, -0.771, 12.874], [-13.459, 2.89, 12.874], [-17.13, -1.927, 12.874], [-15.906, 1.734, 12.874], [-0.612, 4.335, 10.906], [-18.965, -1.252, 10.906], [-17.742, 2.408, 10.906], [-3.059, 3.179, 10.906], [-1.835, 0.674, 10.906], [-5.506, 2.023, 10.906], [-4.282, -0.482, 10.906], [-9.177, 3.372, 10.906], [-7.953, 0.867, 10.906], [-6.73, 4.528, 10.906], [-11.624, 2.216, 10.906], [-10.4, -0.289, 10.906], [-14.071, 1.06, 10.906], [-12.847, -1.445, 10.906], [-16.518, -0.096, 10.906], [-15.294, 3.564, 10.906], [0.0, 0.0, 8.942], [-18.353, 0.578, 8.942], [-17.13, -1.927, 8.942], [-2.447, 5.009, 8.942], [-1.224, 2.505, 8.942], [-4.894, 3.853, 8.942], [-3.671, 1.349, 8.942], [-8.565, -0.963, 8.942], [-7.341, 2.697, 8.942], [-6.118, 0.193, 8.942], [-11.012, 4.046, 8.942], [-9.788, 1.541, 8.942], [-13.459, 2.89, 8.942], [-12.236, 0.385, 8.942], [-15.906, 1.734, 8.942], [-14.683, -0.771, 8.942], [-18.965, -1.252, 7.0], [-17.742, 2.408, 7.0], [-16.518, -0.096, 7.0], [-1.835, 0.674, 7.0], [-0.612, 4.335, 7.0], [-4.282, -0.482, 7.0], [-3.059, 3.179, 7.0], [-7.953, 0.867, 7.0], [-6.73, 4.528, 7.0], [-5.506, 2.023, 7.0], [-10.4, -0.289, 7.0], [-9.177, 3.372, 7.0], [-12.847, -1.445, 7.0], [-11.624, 2.216, 7.0], [-15.294, 3.564, 7.0], [-14.071, 1.06, 7.0]]}, "structure_after_dft": {"cell_A": [[0.0, 6.165, 0.0], [-19.577, -3.083, 0.0], [0.0, 0.0, 27.512]], "symbols": ["As", "As", "As", "As", "As", "As", "As", "As", "As", "As", "As", "As", "As", "As", "As", "As", "As", "As", "As", "As", "As", "As", "Pd", "Pd", "Pd", "Pd", "Pd", "Pd", "Pd", "Pd", "Pd", "Pd", "Pd", "Pd", "Pd", "Pd", "Pd", "Pd", "Pd", "Pd", "Pd", "Pd", "Pd", "Pd", "Pd", "Pd", "Pd", "Pd", "Pd", "Pd", "Pd", "Pd", "Pd", "Pd", "Pd", "Pd", "Pd", "Pd", "Pd", "Pd", "Pd", "Pd", "Pd", "Pd", "Pd", "Pd", "Pd", "Pd", "Pd", "Pd", "Pd", "Pd", "Pd", "Pd", "Pd", "Pd", "Pd", "Pd", "Pd", "Pd", "Pd", "Pd", "Pd", "Pd", "Pd", "Pd", "Pd", "Pd", "Pd", "Pd", "Pd", "Pd", "Pd", "Pd", "Pd", "Pd", "Pd", "Pd", "Pd", "Pd", "Pd", "Pd", "Pd", "Pd", "Pd", "Pd", "Pd", "Pd", "Pd", "Pd", "Pd", "Pd", "Pd", "Pd", "Pd", "Pd", "Pd", "Pd"], "positions_A": [[-32.466, 1.625, 18.541], [-30.816, 2.592, 20.258], [-29.073, 1.512, 18.896], [-27.274, 2.572, 20.259], [-30.755, 4.597, 18.824], [-28.994, 5.646, 20.28], [-25.431, 1.6, 18.872], [-23.761, 2.563, 20.446], [-27.224, 4.616, 18.829], [-25.538, 5.696, 20.317], [-21.944, 1.545, 19.118], [-20.141, 2.596, 20.411], [-23.69, 4.626, 19.093], [-21.884, 5.626, 20.436], [-18.381, 1.616, 18.944], [-16.532, 2.581, 20.33], [-20.124, 4.63, 18.935], [-18.374, 5.7, 20.343], [-14.8, 1.598, 18.836], [-12.963, 2.679, 20.102], [-16.583, 4.656, 19.007], [-14.653, 5.665, 20.149], [-2.427, 5.029, 16.797], [-1.24, 2.519, 16.822], [0.023, 0.016, 16.924], [-4.861, 3.85, 16.817], [-3.664, 1.338, 16.789], [-7.314, 2.727, 16.774], [-6.127, 0.192, 16.903], [-11.016, 4.025, 16.862], [-9.748, 1.532, 16.836], [-8.547, -0.964, 16.783], [-13.48, 2.86, 16.864], [-12.232, 0.384, 16.825], [-15.961, 1.741, 16.766], [-14.695, -0.764, 16.86], [-18.37, 0.562, 16.793], [-17.142, -1.926, 16.764], [-1.835, 0.674, 14.818], [-0.612, 4.335, 14.818], [-18.965, -1.252, 14.818], [-4.282, -0.482, 14.818], [-3.059, 3.179, 14.818], [-6.73, 4.528, 14.818], [-5.506, 2.023, 14.818], [-10.4, -0.289, 14.818], [-9.177, 3.372, 14.818], [-7.953, 0.867, 14.818], [-12.847, -1.445, 14.818], [-11.624, 2.216, 14.818], [-15.294, 3.564, 14.818], [-14.071, 1.06, 14.818], [-17.742, 2.408, 14.818], [-16.518, -0.096, 14.818], [-1.224, 2.505, 12.861], [0.0, 0.0, 12.861], [-18.353, 0.578, 12.861], [-3.671, 1.349, 12.861], [-2.447, 5.009, 12.861], [-6.118, 0.193, 12.861], [-4.894, 3.853, 12.861], [-9.788, 1.541, 12.861], [-8.565, -0.963, 12.861], [-7.341, 2.697, 12.861], [-12.236, 0.385, 12.861], [-11.012, 4.046, 12.861], [-14.683, -0.771, 12.861], [-13.459, 2.89, 12.861], [-17.13, -1.927, 12.861], [-15.906, 1.734, 12.861], [-0.612, 4.335, 10.918], [-18.965, -1.252, 10.918], [-17.742, 2.408, 10.918], [-3.059, 3.179, 10.918], [-1.835, 0.674, 10.918], [-5.506, 2.023, 10.918], [-4.282, -0.482, 10.918], [-9.177, 3.372, 10.918], [-7.953, 0.867, 10.918], [-6.73, 4.528, 10.918], [-11.624, 2.216, 10.918], [-10.4, -0.289, 10.918], [-14.071, 1.06, 10.918], [-12.847, -1.445, 10.918], [-16.518, -0.096, 10.918], [-15.294, 3.564, 10.918], [0.0, 0.0, 8.983], [-18.353, 0.578, 8.983], [-17.13, -1.927, 8.983], [-2.447, 5.009, 8.983], [-1.224, 2.505, 8.983], [-4.894, 3.853, 8.983], [-3.671, 1.349, 8.983], [-8.565, -0.963, 8.983], [-7.341, 2.697, 8.983], [-6.118, 0.193, 8.983], [-11.012, 4.046, 8.983], [-9.788, 1.541, 8.983], [-13.459, 2.89, 8.983], [-12.236, 0.385, 8.983], [-15.906, 1.734, 8.983], [-14.683, -0.771, 8.983], [-18.965, -1.252, 7.053], [-17.742, 2.408, 7.053], [-16.518, -0.096, 7.053], [-1.835, 0.674, 7.053], [-0.612, 4.335, 7.053], [-4.282, -0.482, 7.053], [-3.059, 3.179, 7.053], [-7.953, 0.867, 7.053], [-6.73, 4.528, 7.053], [-5.506, 2.023, 7.053], [-10.4, -0.289, 7.053], [-9.177, 3.372, 7.053], [-12.847, -1.445, 7.053], [-11.624, 2.216, 7.053], [-15.294, 3.564, 7.053], [-14.071, 1.06, 7.053]]}}], "notes_on_the_results": {"notes": ["in the first cell, the atoms of the sheet's lowest plane lie from 1.72 to 2.30 Å over the contact's top plane, and the barriers are means over places that differ by up to 0.12 eV", "in the second cell, the atoms of the sheet's lowest plane lie from 1.72 to 2.29 Å over the contact's top plane, and the barriers are means over places that differ by up to 0.13 eV", "the sheet is bound by over 2 J/m², so mixed states probably fill its gap, and the barriers only say where the free sheet's edges would lie"]}, "run_times": ["starting structure from the learned potential PET-MAD, 2 runs (102 to 118 atoms): 79 to 100 s each on 16 vCPUs (AMD EPYC).", "r²SCAN+rVV10 relaxation in our DFT code, 2 runs (102 to 118 atoms): 633 to 1,170 s each on 60 vCPUs (Intel Xeon).", "r²SCAN+rVV10 single point in our DFT code, 2 runs (102 to 118 atoms): 163 to 267 s each on 60 vCPUs (Intel Xeon).", "r²SCAN+rVV10 single points on the whole and its two parts in our DFT code, 2 runs (102 to 118 atoms): 260 to 268 s each on 60 vCPUs (AMD EPYC, Intel Xeon)."]}